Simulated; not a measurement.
{"step": "N2H4* + Cl* → NH2NH* + HCl*", "face": "Ir(111)", "about": "Part of a network of reactions for the thermal atomic layer deposition of Ir on itself. The slab was cut from the crystal at rev-vdW-DF2's lattice (a = 3.859 Å), and is 11.1 Å thick, with its lowest 67% of atoms held. In rev-vdW-DF2's tests of this slab with Cl, CO and an adatom, a finer k-mesh than the energies' moved an energy of adsorption by up to 0.02 eV (1.0%), a wider cell (where the site was the same) by 0.05 eV (2.3%), and more held layers by 0.06 eV (2.9%), where the percentages are of those energies' mean size.", "method": "Plane-wave PAW DFT in our DFT code. rev-vdW-DF2 made the structures and vibrations, from starts that learned potentials proposed, and r²SCAN+rVV10, optB88-vdW and RPBE are single points on those structures. optB88-vdW is close kin to rev-vdW-DF2, so their agreement shows little, and RPBE has no dispersion, so it binds large fragments too weakly. A star marks what is adsorbed. Each fragment is alone in its cell on a clean face, where a film that grows is crowded and rough. Energies are electronic, with no zero-point energy unless they say so. The slab is Ir96, with its lowest 64 atoms held, in a cell of 1.03 nm² by 27.5 Å, with a dipole correction. Its k-mesh is 2×2 shifted for structures and 3×3 shifted for energies, which are extrapolated from a Gaussian smearing of 0.2 eV. Each energy had a search for lower electronic states. rev-vdW-DF2's also tested for a magnet, and the other methods have spin only where it found one. Wavenumbers are with the slab held still, so by the reduced mass the stretch of a bond to one of its atoms is too low, by up to about half where that atom is much the lighter. Reactants and products are each at their lowest found, and apart, from runs that aren't among those timed here. Atoms count as bonded within 1.22 times the sum of their covalent radii plus 0.1 Å, and hollows of different stacking aren't told apart.", "search": "The learned potential PET-MAD began 18 scans and 40 guesses with the bonds half made, and refined the lowest, which it also tried at 24 other places. Another learned potential climbed from 32 copies of the lowest tops. DFT tried 3 of the lowest paths, and a lower one may exist. Moves between sites and conformers are taken to be faster than the step. One calculator jumped between all these structures, which is the likely cause of any warning on its trajectory's energy.", "known_errors": ["Against 15 barriers of small molecules on Ru, Rh, Ir and NiAl, derived from measurements (three are those of functionals that match molecular beams, one of them RPBE), the mean absolute error was 0.41 eV (46% of the mean size) in rev-vdW-DF2, 0.50 (55%) in r²SCAN+rVV10, 0.35 (39%) in optB88-vdW and 0.16 (18%) in RPBE. On average rev-vdW-DF2 put the 7 from the gas 0.56 eV (77%) too low, the 5 splittings on the surface 0.29 eV (31%) too low and the 3 recombinations 0.28 eV (22%) too high. In rev-vdW-DF2, 29 differences between them of over 0.2 eV (0.87 on average) were 58% off, and 86% had the right sign. So rev-vdW-DF2 missed our pass mark (0.2 eV and 25%, with differences under 50% off and 85% right in sign). RPBE met it. Trends between faces are barely tested. No measured case had a halogen, a precursor or a large ligand, or was on Mo or a silicide.", "A random 162 steps were searched again on PET-MAD alone, about three times as hard and from another seed. In rev-vdW-DF2 its top was over 0.1 eV lower (about 14% of a typical barrier) in 24, and that much higher in 11. Only 10 of the lower ones were converged saddles that lead to the products, and those were at most 0.5 eV lower.", "As a test of the program alone, VASP made r²SCAN+rVV10 single points on the same structures for 1099 steps of smaller fragments without spin. Its barriers differed from our DFT code's by a mean 0.004 eV (0.6% of their mean size), and by at most 0.03."], "outcome": "The top is a saddle that was converged on DFT's forces, with a negative curvature along its mode. DFT relaxations from its two sides gave the structures before and after it. Those could stop at 0.05 eV/Å, so either may be a shelf and no true minimum.", "top_above_the_reactants_eV": {"rev-vdW-DF2": 1.19, "r²SCAN+rVV10": 1.4, "optB88-vdW": 1.07, "RPBE": 0.78, "range": "0.62 eV, 56% of their mean size (0.33 eV without RPBE)"}, "reaction_energy_eV": {"rev-vdW-DF2": 0.85, "r²SCAN+rVV10": 0.95, "optB88-vdW": 0.81, "RPBE": 0.72, "range": "0.23 eV, 28% of their mean size (0.14 eV without RPBE)", "signs": "agree"}, "rates": {"about": "By transition-state theory, at kT/h over the highest in free energy of the top and the two sides, with no tunnelling, diffusion or count of equivalent paths. Where two fragments meet, a constant is per site, and is to be multiplied by both coverages. The adsorbate's atoms vibrate harmonically on a rigid slab, with imaginary modes and those under 50 cm⁻¹ raised to that, which understates the entropy of what is loosely bound.", "°C": [200, 300, 400], "forward": {"rev-vdW-DF2_zero_point_change_to_the_top_eV": -0.16, "rev-vdW-DF2_prefactor_over_the_top_at_300_°C_per_s": "7.9e+13", "log10_rate_constant_per_s": {"rev-vdW-DF2": [2.9, 4.9, 6.3], "r²SCAN+rVV10": [0.6, 3.0, 4.7], "optB88-vdW": [4.2, 6.0, 7.2], "RPBE": [7.2, 8.5, 9.4], "range": [6.6, 5.5, 4.7], "range_without_RPBE": [3.6, 3.0, 2.5]}}, "backward": {"rev-vdW-DF2_zero_point_change_to_the_top_eV": -0.03, "rev-vdW-DF2_prefactor_over_the_top_at_300_°C_per_s": "7.8e+12", "log10_rate_constant_per_s": {"rev-vdW-DF2": [9.5, 10.2, 10.6], "r²SCAN+rVV10": [8.4, 9.2, 9.8], "optB88-vdW": [10.5, 10.9, 11.2], "RPBE": [12.5, 12.6, 12.7], "range": [4.1, 3.4, 2.9], "range_without_RPBE": [2.1, 1.7, 1.4]}}}, "in_rev-vdW-DF2": {"apart": {"N2H4*": "N to 1 Ir (×2)", "Cl*": "Cl to 3 Ir", "HCl*": "Cl to 1 Ir", "NH2NH*": "N to 2 Ir; N to 1 Ir"}, "along_the_path": {"before": {"eV_against_the_top_on_the_structures_mesh": -1.34, "parting_N4–H5_Å": 1.04, "forming_H5–Cl7_Å": 2.25, "bonded": "N to 1 Ir (×2); Cl to 1 Ir"}, "top": {"eV_against_the_top_on_the_structures_mesh": 0.0, "parting_N4–H5_Å": 2.55, "forming_H5–Cl7_Å": 1.31, "bonded": "N to 1 Ir (×2)"}, "after": {"eV_against_the_top_on_the_structures_mesh": -0.08, "parting_N4–H5_Å": 3.78, "forming_H5–Cl7_Å": 1.34, "bonded": "N to 1 Ir (×2)"}}, "at_the_top": {"bonds_to_the_slab_Å": {"N1–Ir(s)": [2.13], "N4–Ir(s)": [2.04]}, "own_bonds_Å": {"N1–H2": 1.03, "N1–H3": 1.03, "N1–N4": 1.45, "N4–H6": 1.03, "H5–Cl7": 1.31}, "bader_charge_e": -0.11, "bader_charges_e": {"N1": -0.66, "H2": 0.41, "H3": 0.4, "N4": -0.6, "H5": 0.3, "H6": 0.36, "Cl7": -0.32}, "work_function_eV": {"clean": 5.75, "with_it": 5.06}, "d_band_centre_of_the_bonded_atoms_when_clean_eV": -2.13, "largest_move_of_a_slab_atom_Å": 0.12, "wavenumbers_cm-1": "268i 27 43 64 155 191 229 329 416 485 645 679 853 1120 1162 1365 1551 2629 3250 3316 3355", "structure_Å": "N1 0.00 0.00 2.10; H2 -0.67 -0.64 2.56; H3 0.88 0.01 2.63; N4 -0.61 1.32 2.05; H5 -2.93 0.48 2.68; H6 0.07 1.98 2.46; Cl7 -3.00 -0.44 3.61; Ir(s) 0.31 -0.59 0.08; Ir(s) -1.04 1.78 0.12"}}, "notes_on_the_results": {"doubts": ["The minimum just before the top, with the reactants side by side, lies 0.14 eV below them apart, so the barrier from there is that much higher."]}, "run_times": ["a search for a fragment's poses with the learned potential PET-MAD (102 atoms): 273 s on 16 vCPUs (AMD EPYC).", "a search for a step's saddles with the learned potential PET-MAD (103 atoms): 2,836 s on 16 vCPUs (AMD EPYC).", "rev-vdW-DF2 search for a saddle and its ends in our DFT code, with the learned potential PET-MAD choosing the steps, 2 runs (103 atoms): 1,059 to 1,390 s each on 16 vCPUs (AMD EPYC).", "rev-vdW-DF2 relaxation of a slab in our DFT code (96 atoms): 58 s on 16 vCPUs (AMD EPYC).", "rev-vdW-DF2 single point on a slab in our DFT code, with a search for lower electronic states, 3 runs (96 to 103 atoms): 30 to 702 s each on 16 vCPUs (AMD EPYC).", "r²SCAN+rVV10 single point on a slab in our DFT code, with a search for lower electronic states, 2 runs (96 to 103 atoms): 206 to 332 s each on 16 vCPUs (AMD EPYC).", "optB88-vdW single point on a slab in our DFT code, with a search for lower electronic states, 2 runs (96 to 103 atoms): 52 to 118 s each on 16 vCPUs (AMD EPYC).", "RPBE single point on a slab in our DFT code, with a search for lower electronic states, 2 runs (96 to 103 atoms): 39 to 101 s each on 16 vCPUs (AMD EPYC).", "searches for saddles and their ends with a learned potential, and not DFT (103 atoms): 30 s on one shared H100.", "rev-vdW-DF2 force constants of an adsorbate by finite differences in our DFT code, 2 runs (103 atoms): 753 to 896 s each on 16 vCPUs (AMD EPYC)."]}